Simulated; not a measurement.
{"formula": "Ru2Ge3", "space_group": "Pbcn", "property": "point defect", "of": {"defect": "B on Ge's site", "site": ["Ge", "8d", 0.1749, 0.0666, 0.5878]}, "method": {"name": "HSE06 supercell at one k-point, with the atoms relaxed from where r²SCAN left them after a search in PBEsol, and corrected for its size, with r²SCAN's changes of energy in a larger supercell of 160 atoms", "program": "VASP 6.6.1, with our DFT code for the band gap and the permittivities, and pydefect 0.10.1 for the correction", "known_error": "Only two deep acceptors' levels were checked, which were 0.06 and 0.13 eV deeper than measured; those tests had no larger supercell and no relaxation in the hybrid."}, "notes": ["This method can miss carriers that trap themselves on low-spin Co in its oxides, so it may miss one on Ru here, and a shallow level may in truth be deep.", "Only the nearest neighbours are listed, so longer bonds may be left out. An element's sites are numbered in the order in which the structure lists them.", "A shallow level's depth isn't the hybrid's own, since the model takes its mass and permittivity from the study in r²SCAN.", "The remaining notes are on the crystal's structure and ground state.", "In an intermetallic compound, boride, carbide or silicide of a transition metal, the gap in r²SCAN can be too wide as well as too narrow."], "caution": "Some of these results are doubtful; see the notes after them.", "structure": {"cell": {"a": 11.462, "b": 9.248, "c": 5.726}, "sites": [["Ru", "4c", 0, 0.0434, 0.25], ["Ru", "4c", 0, 0.5741, 0.25], ["Ru", "8d", 0.2462, 0.1877, 0.2414], ["Ge", "8d", 0.074, 0.2158, 0.9591], ["Ge", "8d", 0.1344, 0.3989, 0.4025], ["Ge", "8d", 0.1749, 0.0666, 0.5878]], "relaxed_in": "r²SCAN", "starting_structure": "a calculated one from the Materials Project"}, "values": {"host_band_gap_eV": 0.87, "stable_charges": [0, -1], "transition_levels": [{"charges": "0/-1", "above_valence_band_eV": 0.0, "below_conduction_band_eV": 0.87, "kind": "shallow acceptor"}]}, "ground_state": {"method": "r²SCAN", "program": "our DFT code", "energy_above_hull_meV_per_atom": 0, "magnetic_order": "none"}, "notes_on_the_results": {"notes": ["Charges from +1 to −1 were calculated, in a supercell of 80 atoms whose images lie 10.9 Å apart. There, at one mean-value k-point, away from Γ, VASP relaxed 53 defect structures with PBEsol, and then, with r²SCAN, the best at each charge that the defect held. A relaxation stops, often at its first step in the second functional, once it is predicted to gain under 4 meV more in the first or 8 meV in the second, and that gain is counted. One that runs out of steps may have up to 50 meV left. The size correction (after Kumagai and Oba) uses a static permittivity of 57 to 106 by axis, from our DFT code's perturbation theory with r²SCAN. That functional gives this crystal a direct gap of only 0.53 eV, so the permittivity is a rough one, from a coarse k-mesh that avoids the points of high symmetry. Each of three sites of Ge had its own search through the charges. The numbers here are for the site Ge3, on which the defect costs least in r²SCAN, to within 0.05 eV, at a charge of −1.", "VASP then relaxed the perfect cell and two of the defect's structures in HSE06, on the same lattice. The perfect cell's atoms moved by up to 0.01 Å, which gained 0.01 eV, and the defect's structures were given the same moves beforehand. The valence-band top is the perfect cell's highest level, moved by r²SCAN's step from its k-point to the true top, and the gap of 0.9 eV is HSE06's by our DFT code.", "With r²SCAN, VASP also relaxed the states that are stable or nearly so in a larger supercell, of 160 atoms whose images lie 14.7 Å apart, and corrected them likewise. That changed their energies by −0.01 eV at −1. HSE06 wasn't run in that cell, and its energies at those charges are given the same changes.", "As the Fermi level rises through the gap, the defect's charge goes from 0 to −1. (0/−1) is shallow: no deeper state of its hole was found, and a hydrogen-like model with a calculated band mass of 0.26 free-electron masses binds it by under 0.01 eV. No positive state was found to be stable in the gap.", "Counting from the valence-band top, the study from r²SCAN's energies, in the same gap, has (0/−1) shallow, under 0.01 eV from the valence-band top by a hydrogen-like model.", "At a charge of −1, it has 4 Ru at 2.18 to 2.55 Å and 4 Ge at 2.58 to 2.98 Å, where Ge had 5 Ru at 2.42 to 2.79 Å and 4 Ge at 2.78 to 2.95 Å (of which 1 Ru is now 3.01 Å away), and lies 0.3 Å off the site.", "In HSE06 some of the charge is in a band at a charge of 0, so that state is left out.", "The defect's own relaxation in HSE06 gained 0.01 eV at −1.", "The levels on the other sites are only for information, and are from r²SCAN's energies in the first supercell, counted from HSE06's valence-band top. On Ge2 it costs 0.25 eV more in mid-gap, and has (0/−1) shallow, under 0.01 eV from the valence-band top by a hydrogen-like model. On Ge1 it costs 0.27 eV more in mid-gap, and has (0/−1) shallow, under 0.01 eV from the valence-band top by a hydrogen-like model.", "These further numbers aren't settled. A state at a charge of 0 isn't counted, since some of the charge is in a band. If it is counted, then by HSE06's own states, at 0 and −1, (0/−1) lies 0.25 eV inside the valence band. The energy of so spread a hole depends on the cell. At its one k-point, the perfect crystal's highest filled level lies 0.45 eV below the valence-band top, and the hole gains up to 0.11 eV by exchange with itself."]}, "run_times": {"this_property": ["Our DFT code, r²SCAN single point (40 atoms, 16 k-points): 32 s on 4 vCPUs (AMD EPYC).", "Our DFT code, HSE06 single point with band energies (40 atoms, 16 k-points, bands at 4 k-points): 6.2 min on 32 vCPUs (AMD EPYC).", "Our DFT code, r²SCAN single point with band energies (40 atoms, 32 k-points, bands at 4 k-points): 18 s on 16 vCPUs (AMD EPYC).", "Our DFT code, r²SCAN DFPT permittivity and Born charges with their ground state (40 atoms, 16 k-points): 25 min on 16 vCPUs (AMD EPYC).", "Our DFT code, r²SCAN DFPT Γ-point phonons with their ground state (40 atoms, 16 k-points): 6.5 h on 16 vCPUs (AMD EPYC).", "pydefect, finite-size charge corrections, 51 runs: 2 to 4 s each on 4 vCPUs, summing to 1.8 min.", "Its runs, timed or not, include those on the perfect crystal, and the semilocal search for the defect's structures."]}}